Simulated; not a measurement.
{"formula": "Y5CoTe4", "space_group": "I4/m", "property": "Bader charges", "method": {"name": "r²SCAN+rVV10, with Bader's analysis of the density", "program": "our DFT code", "known_error": "In our tests on over 100 crystals, our DFT code's and VASP's mean charges of an element differed by 0.01 e in the median, and by about 0.3 e at most, in perchlorates, where our DFT code's match a calculation with all the electrons."}, "notes": ["Sites are numbered by element in the order of the structure's list, and are given only where an element's atoms differ by 0.05 e or more.", "A Bader charge is not an oxidation state: in a salt it's usually smaller, and in an alloy it also counts how the atoms share the space.", "Our own script averages the atoms' charges, and gives any maximum of the density on a bond between two like atoms of a non-metal or metalloid to those atoms.", "The values leave out spin–orbit coupling.", "The remaining notes are on the crystal's structure and ground state.", "r²SCAN+rVV10 can choose the wrong magnetic order, or give one to a crystal that really has none."], "caution": "The crystal's structure or ground state is in some doubt; see the notes after the results.", "values": {"mean_charges_e": {"Y": 1.61, "Co": -2.43, "Te": -1.41}, "charges_of_unlike_sites_e": {"Y1": 1.7, "Y2": 1.59}, "mean_basin_volumes_Å3": {"Y": 17.4, "Co": 32.9, "Te": 40.9}}, "structure": {"cell": {"a": 9.651, "c": 6.088}, "sites": [["Y", "2a", 0, 0, 0], ["Y", "8h", 0.2475, 0.4113, 0], ["Co", "2b", 0, 0, 0.5], ["Te", "8h", 0.0902, 0.6911, 0]], "relaxed_in": "r²SCAN+rVV10", "starting_structure": "a calculated one from the Alexandria database"}, "ground_state": {"method": "r²SCAN+rVV10", "program": "our DFT code", "energy_above_hull_meV_per_atom": 41, "magnetic_order": "antiferromagnetic"}, "notes_on_the_results": {"notes": ["The remaining notes are on the crystal's structure and ground state.", "The ground state's band edges weren't searched for again with spin–orbit coupling, so its gap with that may be too wide.", "Calculated moments can open a gap as narrow as this crystal's in one that is really a metal, as r²SCAN's do in TaSe₂, though a real gap may also be wider."]}, "run_times": {"this_property": ["Our DFT code, r²SCAN+rVV10 single point with Bader charges (20 atoms, 75 k-points, spin-polarised): 97 s on 16 vCPUs (AMD EPYC)."]}}